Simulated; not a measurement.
{"formula": "ZnZrO3", "space_group": "R-3c", "property": "Seebeck coefficient against doping and temperature", "of": {"carriers": "holes"}, "method": {"name": "Boltzmann equation at a constant relaxation time, on r²SCAN's bands with spin–orbit coupling", "program": "The DFT code and BoltzTraP2 26.3.1", "known_error": "In our only tests with gaps over 1 eV in r²SCAN, on three oxides and TiCoSb, whose gaps reach 2.2 eV, it fell short of all 14 measured coefficients, typically by a third."}, "notes": ["BoltzTraP2 interpolated the bands from 98 k-points that symmetry leaves distinct, and misses further points near the edges by about 2 meV.", "Each mass is that of one parabolic band with as many holes and the same conductivity or Seebeck coefficient.", "The values without an axis are for grains of all orientations side by side.", "While one sign of carrier conducts, the coefficient depends on how the relaxation time changes with energy, and not on its length. The second set of values has scattering in proportion to the density of states, which in doped crystals missed measurements by more, nearly always falling short, and sometimes had the wrong sign.", "Doping only moves the Fermi level in the static crystal's bands, which is crude at 10²¹ per cm³. Phonon drag and polarons are left out, and whether the crystal can be so doped or so heated isn't calculated.", "The remaining notes are on the crystal's structure and ground state.", "The gap in r²SCAN is typically 20 to 30% too narrow, by our tests."], "caution": "Some of these results are doubtful; see the notes after them.", "structure": {"cell": {"a": 5.346, "c": 14.573}, "sites": [["Zn", "6a", 0, 0, 0.25], ["Zr", "6b", 0, 0, 0], ["O", "18e", 0.3575, 0, 0.25]], "relaxed_in": "r²SCAN", "starting_structure": "a guess, made by putting other elements into a known structure and scaling its cell"}, "values": {"net_doping_per_cm3": [1e+18, 1e+19, 1e+20, 1e+21], "seebeck_coefficient_microvolt_per_K": {"300 K": [686, 488, 295, 134], "600 K": [802, 604, 408, 222], "900 K": [861, 663, 465, 272]}, "seebeck_coefficient_with_scattering_by_density_of_states_microvolt_per_K": {"300 K": [605, 407, 215, 65], "600 K": [720, 522, 326, 149], "900 K": [788, 589, 392, 204]}, "seebeck_coefficient_by_axis_microvolt_per_K": {"a": {"300 K": [688, 490, 296, 136], "600 K": [806, 608, 411, 226], "900 K": [863, 665, 467, 273]}, "c": {"300 K": [678, 480, 286, 121], "600 K": [782, 584, 387, 201], "900 K": [850, 652, 455, 264]}}, "conductivity_over_relaxation_time_1e18_per_ohm_m_s": {"300 K": [0.015, 0.15, 1.4, 12], "600 K": [0.011, 0.11, 1.1, 10], "900 K": [0.0094, 0.094, 0.94, 9.0]}, "conductivity_over_relaxation_time_by_axis_1e18_per_ohm_m_s": {"a": {"300 K": [0.018, 0.18, 1.8, 15], "600 K": [0.014, 0.14, 1.4, 13], "900 K": [0.012, 0.12, 1.2, 12]}, "c": {"300 K": [0.0072, 0.072, 0.7, 5.6], "600 K": [0.0049, 0.049, 0.48, 4.3], "900 K": [0.0038, 0.038, 0.38, 3.6]}}, "fermi_level_below_the_valence_band_top_eV": {"300 K": [-0.14, -0.08, -0.02, 0.06], "600 K": [-0.35, -0.23, -0.11, 0.02], "900 K": [-0.58, -0.41, -0.23, -0.04]}, "conductivity_mass_in_electron_masses": {"300 K": [1.9, 1.9, 2.0, 2.4], "600 K": [2.5, 2.5, 2.6, 2.7], "900 K": [3.0, 3.0, 3.0, 3.1]}, "seebeck_mass_in_electron_masses": {"300 K": [4.5, 4.5, 4.5, 5.2], "600 K": [5.5, 5.5, 5.5, 5.8], "900 K": [5.7, 5.8, 5.8, 5.8]}, "highest_power_factor_over_relaxation_time_1e10_W_per_m_K2_s": {"300 K": 21, "600 K": 51, "900 K": 67}, "doping_at_that_power_factor_per_cm3": {"300 K": 1e+21, "600 K": 1e+21, "900 K": 1e+21}, "seebeck_coefficient_at_that_power_factor_microvolt_per_K": {"300 K": 134, "600 K": 222, "900 K": 272}, "gap_of_these_bands_eV": 4.22}, "ground_state": {"method": "r²SCAN", "program": "dft", "energy_above_hull_meV_per_atom": 98, "magnetic_order": "none"}, "notes_on_the_results": {"notes": ["The bands have a gap of 4.22 eV, against a gap of 4.22 eV without spin–orbit coupling.", "Within 0.3 eV of their top, the valence bands have maxima at a point near k = (0, 0, 0.57) (2 valleys, shared by 2 bands), at Γ (one valley, 0.12 eV lower), at Γ (one valley, 0.15 eV lower), at the zone-boundary point k = (0, 0, 1.5) (one valley, 0.17 eV lower) and further off at other points. Here k is in the reciprocal axes of the conventional cell. Valleys with a barrier of under 15 meV between them count as one.", "The highest power factor is sought among the dopings of 10¹⁷ to 10²¹ per cm³ that give the coefficient the carriers' own sign, and leave the Fermi level within 0.5 eV of the gap. At 300, 600 and 900 K it is still rising at one of those limits."]}, "run_times": {"this_property": ["r²SCAN+SOC single point with band energies, 2 runs (10 atoms, 108 k-points): 8 s (bands at 74 k-points) and 10 s (bands at 44 k-points) on 16 vCPUs (Intel Xeon).", "r²SCAN+SOC single point with band energies (10 atoms, 108 k-points, bands at 8 k-points): 20 s on 4 vCPUs (Intel Xeon).", "BoltzTraP2, band interpolation and Boltzmann transport (10 atoms, 12 bands, 98 irreducible k-points): 7 s on 4 vCPUs (AMD EPYC).", "BoltzTraP2, band interpolation and search for valleys (10 atoms, 12 bands, 98 irreducible k-points): 2 s on 4 vCPUs (AMD EPYC).", "Together these used 6.7 vCPU-minutes."]}}